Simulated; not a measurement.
{"formula": "AgSbF6", "space_group": "Ia-3", "property": "point defect", "of": {"defect": "interstitial Ag"}, "method": {"name": "r²SCAN supercell at one k-point, searched from several starting structures in PBEsol, corrected for its size, and set against HSE06's band edges", "program": "VASP 6.6.1, with our DFT code for the band edges and the permittivity, and pydefect 0.10.1 for the correction"}, "notes": ["Where Ag has a partly filled d or f shell, its levels are less sure, since r²SCAN misplaces such a shell.", "Only its likeliest places were calculated, so a lower one may have been missed. Only the nearest neighbours are listed, so longer bonds may be left out. HSE06 often makes so wide a gap too narrow, by a few tenths of an eV or, in the widest, by over 2 eV, so levels may lie further from one edge or both than is given, and one just inside the true gap may be missed. The edges' error also passes into the formation energies of charged states, and of those with a shallow or localised carrier.", "The remaining notes are on the crystal's structure and ground state.", "r²SCAN puts Cu's and Ag's filled d levels too high, so such a compound's gap is typically 1 to 2 eV too narrow, and can close.", "With spin–orbit coupling a gap in r²SCAN is usually too narrow, so it needn't be nearer the real one than the gap without."], "caution": "Some of these results are doubtful; see the notes after them.", "structure": {"cell": {"a": 9.72}, "sites": [["Ag", "8a", 0, 0, 0], ["Sb", "8b", 0.25, 0.25, 0.25], ["F", "48e", 0.1039, 0.1361, 0.3118]], "relaxed_in": "r²SCAN", "starting_structure": "a measured one from the Crystallography Open Database"}, "values": {"host_band_gap_eV": 3.73, "stable_charges": null, "transition_levels": [{"charges": "+1/0", "above_valence_band_eV": null, "below_conduction_band_eV": null}, {"charges": "0/-1", "above_valence_band_eV": null, "below_conduction_band_eV": null}], "formation_energy_with_fermi_level_at_valence_band_top_eV": {"+1": -1.54, "0": null, "-1": 5.01}, "formation_energy_with_fermi_level_in_mid_gap_eV": 0.32, "growth_for_these_energies": {"favours_the_defect": "most", "chemical_potentials_from_elements_at_0_K_eV": {"Ag": 0.0}, "in_equilibrium_with": ["elemental Ag"]}, "opposite_growth": {"chemical_potentials_from_elements_at_0_K_eV": {"Ag": -1.8}, "in_equilibrium_with": ["solid Ag₃Sb₄F₂₄ from the Materials Project"], "adds_to_formation_energy_eV": 1.8}, "unpaired_electrons": {"+1": 0, "0": 1, "-1": 0}}, "ground_state": {"method": "r²SCAN", "program": "our DFT code", "energy_above_hull_meV_per_atom": 0, "magnetic_order": "none"}, "notes_on_the_results": {"notes": ["Charges from +3 to −1 were calculated, in a supercell of 64 atoms whose images lie 9.7 Å apart. There, at one mean-value k-point, away from Γ, VASP relaxed ten defect structures with PBEsol, and then, with r²SCAN, the best at each charge that the defect held. A relaxation stops, often at its first step in the second functional, once it is predicted to gain under 4 meV more in the first or 8 meV in the second, and that gain is counted. One that runs out of steps may have up to 50 meV left. The size correction (after Kumagai and Oba) uses a static permittivity taken as 10.2. In our DFT code's perturbation theory with r²SCAN a polar vibration is too near zero in frequency to fix the permittivity, and that vibration is taken as real and very soft.", "Aligned by the mean electrostatic potential, HSE06's valence-band top lies 1.08 eV below r²SCAN's, and its conduction-band bottom 0.55 eV above r²SCAN's, whose gap is 2.10 eV with the supercell's settings. These values leave out spin–orbit coupling, which narrows the ground state's gap by 0.15 eV. Unless it is said below, a deep level stays put while those edges move, so its depth changes by that edge's shift.", "The charges' crossing (+1/−1) lies 3.28 eV above the valence-band top.", "At a charge of +1, it has 6 F at 2.35 to 2.57 Å and 1 Ag at 2.65 Å, and one Ag atom has moved 1.3 Å away from it. At a charge of −1, it has 6 F at 2.33 to 2.66 Å, 1 Sb at 2.70 Å and 1 Ag at 2.82 Å, and one Ag atom has moved 0.9 Å towards it. At a charge of 0 the defect has the localised electron. 30% of its orbital is on one Sb, with 49% in all on six F nearby. The Sb's 6 bonds to F, of 1.90 Å, lengthen by 0.11 Å. Farther out, one Ag at 3.82 Å moves most, by 0.22 Å inwards.", "The following capture's numbers are only for information, and aren't settled, since the energy of one of its two charges isn't. At a charge of 0 the defect can capture a hole from the valence-band top, which frees 2.96 eV. The atoms then move, by 3.9 amu^½ Å in mass-weighted distance, and give 1.27 eV to phonons, so the emission peaks at 1.68 eV. Of that relaxation, 0.51 eV is the correction for the cell's size, mostly for the ions' polarisation beyond it. The motion and its forces are only those within the cell. By the forces that set off that motion, the phonons' mean energy is 53 meV, and so the Huang–Rhys factor is 24. That makes the band 0.61 eV wide at half its height in the cold, and 0.70 eV at 300 K. The two states' parabolas cross 0.55 eV up, which is the classical barrier to capture without light. Any error in HSE06's gap passes into these energies.", "At a charge of 0 the electron is loosely trapped. In our tests such ones came out up to 1.1 eV deeper than in HSE06, so that charge's energy and levels aren't settled.", "These numbers aren't settled, and are only for information. The charges that came out stable are +1, 0 and −1. With the Fermi level at the valence-band top, the formation energy came out at 1.41 eV at a charge of 0. A localised carrier's energy is from an orbital of the distorted cell without it, and moves with its band edge from r²SCAN to HSE06. Counted from the valence-band top, the runs put the level (+1/0) at 2.96 eV and the level (0/−1) at 3.60 eV.", "F₂ is taken as no richer than at 1000 K and 1 bar, and all else is at 0 K. With the Fermi level less than 1.54 eV above the valence-band top its energy is below zero, so it would form until it had pushed the Fermi level back.", "The remaining notes are on the crystal's structure and ground state.", "Learned potentials relaxed some other structures of this formula and put them higher, and DFT didn't calculate them, so one may still be lower.", "The ground state's band edges weren't searched for again with spin–orbit coupling, so its gap with that may be too wide."], "on_the_method": {"known_error": "This sort of defect wasn't checked systematically, but donors' levels deeper than 0.1 eV were 0.4 eV from measured ones on average, and anion vacancies' 0.6 eV; formation energies were 0.5 eV off for Schottky and Frenkel pairs, nearly all in halides, and a like calculation of neutral oxygen vacancies was 0.8 eV off."}}, "run_times": {"this_property": ["Our DFT code, r²SCAN single point (32 atoms, 5×5×5 k-mesh): 13 s on 16 vCPUs (Intel Xeon).", "Our DFT code, HSE06 single point (32 atoms, 3×3×3 k-mesh): 46 s on 16 vCPUs (Intel Xeon).", "Our DFT code, r²SCAN single point with band energies (32 atoms, 4×4×4 k-mesh, bands at 4 k-points): 21 s on 4 vCPUs (Intel Xeon).", "Our DFT code, r²SCAN DFPT Γ-point phonons, permittivity and Born charges with their ground state (32 atoms, 32 k-points, further k-points of its own for the field's response): 2.2 min on 16 vCPUs (AMD EPYC).", "pydefect, finite-size charge corrections, 13 runs: 1 to 3 s each on 4 vCPUs (AMD EPYC), summing to 26 s.", "Its runs, timed or not, include those on the perfect crystal, and any on an element, but not those behind its hull of competing phases."]}}